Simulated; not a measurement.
{"material": "amorphous AlErO₃ on monolayer MoTe₂", "family": "amorphous insulators on monolayer channels", "design": {"channel": "MoTe2", "host": "Al", "guest": "Er", "share": 0.5, "nitrogen": 0}, "what": "one periodic stack of amorphous AlErO₃ and monolayer MoTe₂, with two interfaces", "formula": "Al30Er30Mo12H8O94Te24", "method": "A stack is periodic, with one perfect trigonal prismatic sheet of 12 formula units between the two faces of a film of the insulator. The film was melted and quenched alone by the learned potential PET-MAD, with every mass set to 25 u, and four hydrogens on each face, which extra anions balance (two H₂O in an oxide). Restraints kept it within 21 Å, the anions apart, and each hydrogen on an anion near its face. That potential, with D3's dispersion, laid the sheet on the film and set the stack's height. Then r²SCAN+rVV10 relaxed its atoms for up to about eight steps at Γ, and r²SCAN at one other k-point lined up the sheet and the film's middle by the potentials at their atoms. The insulator's edges are medians over 6 cells of the glass alone, which PET-MAD quenched and r²SCAN relaxed. They are from PBE0 with 1/ε∞ of exact exchange, in one snapshot of PET-MAD's zero-point and 300 K vibrations. The sheet is cut from the 2H crystal, as r²SCAN+rVV10 relaxes that. Its edges are the free sheet's in HSE06, each moved as spin–orbit coupling moves r²SCAN's. The code is our DFT code, but for the crystal, the spin–orbit shifts and the glass's ε∞, which are VASP's.", "check_against_measurements": {"summary": "This method failed its check, against 20 barriers for holes by photoemission on MoS₂ and WS₂ of one or more layers. A change of insulator was 1.31 eV off (root mean square), where 0.5 was allowed and predicting no change gives 1.28. The values were 1.0 eV off, and the worst, one each of TiO₂ and ZnO, 2.5 eV. Three changes of channel on silica were 0.95 eV off, against 0.57. Six conduction edges by internal photoemission were from 0.4 eV too low to 1.4 eV too high. These figures are from before hydrogen was tethered to the anions in the melt. The channel's gap, which the barrier for electrons subtracts, is unchecked, as are the density, the permittivity and the bonds.", "properties": {}}, "known_limit": "Where our DFT code holds a lanthanide's 4f shell in the core, it uses pslibrary's PAW files with an added f projector. That projector was set by agreement with VASP, so a repeat in VASP isn't wholly independent.", "caveats": ["The barriers rest on the dipoles of the film's faces, which the potential and the assumed amount of hydrogen set, and the standard errors leave that out. The potential feels no long-range field, and nothing keeps a film unpolarised. So a stack's barriers are for the film's middle, between faces whose own can differ by 2 eV. An insulator that is grown on a sheet may meet it quite differently, and its screening of the sheet's gap isn't included.", "A stack has a gap if r²SCAN gives it over 0.3 eV at its one k-point. The others are averaged in, and the mean is unsound if they are the majority.", "The learned potential treated Er as Y. DFT has Er with its 4f shell in the core, so the edges leave out any 4f levels.", "By our own rule, a cell is partly crystallised if its cations' strongest Bragg peak is over half a perfect crystal's. Glassy ones have 0.15 to 0.4 of it, and some lie between.", "The hybrid's gaps of these glasses can miss those of real films by about 2 eV either way. Silica's is 9.9 eV against a measured 8.9 (Afanas'ev and Stesmans, 2000).", "The quick quench leaves defects in some films, such as molecules of water, or silicon with under four anions."], "this_stack": {"electron_barrier_ev": 1.983, "hole_barrier_ev": 3.028, "r2scan_gap_at_one_k_point_ev": 1.518}, "mean_of_all_stacks": {"electron_barrier_ev": 2.323, "hole_barrier_ev": 2.687, "percent_with_a_gap": 100.0}, "partly_crystallised": false, "strongest_bragg_peak_of_the_cations": 0.27, "closest_pair_across_without_hydrogen": {"atoms": "Te–O", "angstrom": 2.94}, "hydrogens_on_no_anion": 0, "quench_ps": 14.1, "structure_from_learned_potential": {"lattice_angstrom": [[12.271, 0.0, 0.0], [-6.135, 10.627, 0.0], [0.0, 0.0, 25.678]], "sites_fractional": [["Mo", 0.1446, 0.6469, 0.0636], ["Te", 0.8107, 0.3139, 0.9951], ["Te", 0.8117, 0.3131, 0.1351], ["Mo", 0.3109, 0.9793, 0.0656], ["Te", 0.9763, 0.6474, 0.9954], ["Te", 0.9793, 0.6462, 0.1355], ["Mo", 0.1442, 0.1468, 0.0653], ["Te", 0.8122, 0.8156, 0.9954], ["Te", 0.8083, 0.8124, 0.1355], ["Mo", 0.3075, 0.4769, 0.0609], ["Te", 0.9779, 0.1468, 0.9947], ["Te", 0.9775, 0.1471, 0.1352], ["Mo", 0.4765, 0.8132, 0.0631], ["Te", 0.1411, 0.4796, 0.9924], ["Te", 0.1457, 0.4803, 0.1331], ["Mo", 0.4763, 0.313, 0.0653], ["Te", 0.1419, 0.9769, 0.9969], ["Te", 0.1448, 0.9803, 0.1361], ["Mo", 0.6439, 0.6471, 0.0642], ["Te", 0.31, 0.3095, 0.9932], ["Te", 0.3104, 0.3156, 0.1339], ["Mo", 0.8111, 0.9808, 0.0652], ["Te", 0.4781, 0.6477, 0.9927], ["Te", 0.4707, 0.6409, 0.1302], ["Mo", 0.6444, 0.1472, 0.0652], ["Te", 0.3107, 0.8144, 0.9935], ["Te", 0.3108, 0.811, 0.1342], ["Mo", 0.8117, 0.4805, 0.0659], ["Te", 0.4772, 0.1459, 0.9954], ["Te", 0.4777, 0.1468, 0.1353], ["Mo", 0.9763, 0.8125, 0.0666], ["Te", 0.644, 0.4794, 0.9964], ["Te", 0.6434, 0.4807, 0.1352], ["Mo", 0.9777, 0.3134, 0.0644], ["Te", 0.6455, 0.9817, 0.9946], ["Te", 0.6419, 0.9784, 0.1345], ["O", 0.3008, 0.5838, 0.35], ["Al", 0.5473, 0.1508, 0.7867], ["O", 0.9303, 0.0092, 0.3489], ["O", 0.5999, 0.8409, 0.7216], ["Er", 0.5613, 0.4195, 0.6512], ["Er", 0.2478, 0.9392, 0.2926], ["O", 0.8841, 0.5003, 0.7977], ["Er", 0.3086, 0.0201, 0.504], ["O", 0.0743, 0.3892, 0.3472], ["O", 0.8729, 0.4235, 0.316], ["O", 0.0609, 0.6728, 0.7232], ["Al", 0.3057, 0.7826, 0.8169], ["O", 0.2735, 0.4181, 0.4735], ["O", 0.6615, 0.4622, 0.428], ["O", 0.1588, 0.7952, 0.3572], ["Al", 0.4558, 0.6569, 0.3754], ["O", 0.9798, 0.0195, 0.8775], ["O", 0.5716, 0.0075, 0.6376], ["O", 0.1784, 0.0976, 0.6547], ["O", 0.8796, 0.9789, 0.7825], ["O", 0.8372, 0.1571, 0.3004], ["O", 0.0088, 0.3199, 0.6473], ["Er", 0.4994, 0.6209, 0.5804], ["Er", 0.1089, 0.5876, 0.3728], ["O", 0.1741, 0.5731, 0.2731], ["Al", 0.8314, 0.5624, 0.4238], ["O", 0.9843, 0.7529, 0.8261], ["O", 0.3279, 0.7748, 0.7477], ["O", 0.3881, 0.3209, 0.7124], ["Al", 0.7288, 0.4489, 0.7759], ["Al", 0.6146, 0.1551, 0.6656], ["Er", 0.6474, 0.6622, 0.7419], ["O", 0.4608, 0.6878, 0.4432], ["O", 0.5402, 0.5723, 0.3717], ["O", 0.2322, 0.9214, 0.6835], ["O", 0.2682, 0.0357, 0.4163], ["Al", 0.2097, 0.4558, 0.3029], ["Er", 0.102, 0.1224, 0.3032], ["O", 0.8815, 0.2536, 0.4019], ["Er", 0.6596, 0.6604, 0.4643], ["Er", 0.999, 0.4834, 0.5004], ["O", 0.623, 0.4377, 0.3132], ["Al", 0.3011, 0.1718, 0.3797], ["O", 0.4732, 0.9732, 0.5199], ["Al", 0.8717, 0.3348, 0.7962], ["O", 0.986, 0.8905, 0.5269], ["O", 0.3692, 0.3941, 0.6043], ["Al", 0.14, 0.8785, 0.4098], ["O", 0.5267, 0.7878, 0.3348], ["O", 0.9892, 0.3983, 0.7414], ["Al", 0.5594, 0.4406, 0.3723], ["Er", 0.3239, 0.1141, 0.7164], ["Er", 0.6843, 0.965, 0.7883], ["O", 0.6648, 0.7816, 0.534], ["Al", 0.7363, 0.1571, 0.4294], ["O", 0.8449, 0.6164, 0.3607], ["O", 0.4053, 0.1637, 0.7991], ["O", 0.1569, 0.0382, 0.7706], ["O", 0.1417, 0.8249, 0.4728], ["O", 0.2758, 0.9044, 0.8247], ["O", 0.0033, 0.3079, 0.504], ["O", 0.7792, 0.2225, 0.6817], ["O", 0.9074, 0.4714, 0.6263], ["Al", 0.9003, 0.2982, 0.3345], ["O", 0.7499, 0.0953, 0.4915], ["O", 0.0738, 0.9386, 0.2734], ["Er", 0.7313, 0.9649, 0.3342], ["O", 0.5031, 0.7764, 0.6262], ["Al", 0.6329, 0.9082, 0.6575], ["Er", 0.394, 0.7322, 0.2714], ["O", 0.7652, 0.6446, 0.8903], ["O", 0.7554, 0.5807, 0.6081], ["O", 0.658, 0.7737, 0.8212], ["O", 0.5606, 0.7409, 0.2292], ["O", 0.7894, 0.9419, 0.6503], ["Al", 0.8655, 0.3093, 0.6272], ["O", 0.4002, 0.7305, 0.8459], ["Al", 0.3147, 0.5797, 0.4783], ["Er", 0.9142, 0.7988, 0.3168], ["O", 0.002, 0.0868, 0.4544], ["O", 0.2486, 0.7071, 0.6518], ["Er", 0.4019, 0.3649, 0.8038], ["O", 0.4512, 0.293, 0.4009], ["Er", 0.3798, 0.8377, 0.5865], ["O", 0.5341, 0.355, 0.8765], ["O", 0.2096, 0.1305, 0.5213], ["O", 0.4737, 0.2351, 0.506], ["Er", 0.6354, 0.1926, 0.5392], ["O", 0.6008, 0.2576, 0.6198], ["O", 0.9934, 0.3409, 0.8382], ["Al", 0.7913, 0.5068, 0.3075], ["Er", 0.2182, 0.3057, 0.6694], ["O", 0.3532, 0.6568, 0.5404], ["Al", 0.9948, 0.7594, 0.5051], ["O", 0.5652, 0.0313, 0.811], ["O", 0.1517, 0.64, 0.8196], ["O", 0.713, 0.4957, 0.7121], ["Er", 0.8382, 0.8692, 0.5842], ["Al", 0.0479, 0.053, 0.5143], ["O", 0.0369, 0.1851, 0.721], ["O", 0.6966, 0.2947, 0.7913], ["Al", 0.6154, 0.5217, 0.8717], ["Al", 0.4941, 0.6665, 0.8345], ["Er", 0.6043, 0.8975, 0.4709], ["O", 0.2147, 0.3263, 0.812], ["O", 0.2256, 0.0949, 0.8787], ["Er", 0.9817, 0.9792, 0.712], ["O", 0.6468, 0.2243, 0.4477], ["Al", 0.8866, 0.168, 0.5319], ["O", 0.4441, 0.5811, 0.7735], ["O", 0.1379, 0.3076, 0.263], ["Al", 0.2228, 0.7854, 0.7054], ["O", 0.9417, 0.0697, 0.5562], ["O", 0.7536, 0.8617, 0.4282], ["O", 0.9964, 0.8713, 0.4011], ["Er", 0.0896, 0.2943, 0.4271], ["Al", 0.158, 0.95, 0.629], ["Er", 0.0146, 0.1682, 0.8158], ["O", 0.5184, 0.1404, 0.7178], ["O", 0.8462, 0.6703, 0.4722], ["Er", 0.6226, 0.6197, 0.2761], ["O", 0.788, 0.4024, 0.5276], ["Al", 0.8377, 0.5209, 0.5739], ["O", 0.8066, 0.6237, 0.2625], ["O", 0.7473, 0.8021, 0.3002], ["O", 0.5517, 0.5963, 0.666], ["O", 0.366, 0.8824, 0.2594], ["O", 0.5278, 0.5197, 0.5157], ["O", 0.3666, 0.5069, 0.2702], ["Al", 0.5627, 0.3005, 0.4491], ["Al", 0.0229, 0.6515, 0.797], ["O", 0.9902, 0.8546, 0.6386], ["O", 0.839, 0.174, 0.7744], ["O", 0.6445, 0.0102, 0.4004], ["Er", 0.3573, 0.3339, 0.523], ["O", 0.2336, 0.4837, 0.7044], ["Al", 0.2517, 0.0296, 0.8224], ["Er", 0.406, 0.6738, 0.7022], ["O", 0.6351, 0.508, 0.8028], ["O", 0.9482, 0.5245, 0.4279], ["Al", 0.9177, 0.9554, 0.4137], ["O", 0.1745, 0.5635, 0.4503], ["O", 0.805, 0.2087, 0.5765], ["O", 0.1925, 0.2259, 0.3767], ["O", 0.9843, 0.6396, 0.547], ["O", 0.2473, 0.9301, 0.5799], ["O", 0.4865, 0.5437, 0.8725], ["Er", 0.8722, 0.8336, 0.8356], ["O", 0.29, 0.1267, 0.3146], ["Er", 0.1673, 0.4734, 0.7975], ["Er", 0.0871, 0.5182, 0.673], ["O", 0.8506, 0.7675, 0.7327], ["Er", 0.8901, 0.6606, 0.6779], ["Al", 0.9258, 0.2394, 0.713], ["H", 0.6381, 0.8201, 0.2306], ["H", 0.3489, 0.4568, 0.2389], ["H", 0.0528, 0.2857, 0.2533], ["H", 0.1109, 0.5492, 0.2465], ["H", 0.2725, 0.0933, 0.9084], ["H", 0.8354, 0.6307, 0.8842], ["H", 0.4934, 0.3079, 0.9071], ["H", 0.0638, 0.0409, 0.8899]]}, "structure_after_r2scan": {"lattice_angstrom": [[12.271, 0.0, 0.0], [-6.135, 10.627, 0.0], [0.0, 0.0, 25.678]], "sites_fractional": [["Mo", 0.0802, 0.6384, 0.0665], ["Te", 0.7443, 0.3044, 0.9976], ["Te", 0.7461, 0.3044, 0.139], ["Mo", 0.2455, 0.9699, 0.0672], ["Te", 0.9126, 0.6354, 0.9974], ["Te", 0.9153, 0.6385, 0.1378], ["Mo", 0.0791, 0.1383, 0.0663], ["Te", 0.7449, 0.8052, 0.9971], ["Te", 0.7493, 0.8056, 0.1364], ["Mo", 0.2434, 0.4674, 0.0653], ["Te", 0.9115, 0.1382, 0.9966], ["Te", 0.9135, 0.138, 0.1374], ["Mo", 0.4094, 0.8039, 0.0671], ["Te", 0.0764, 0.4692, 0.9961], ["Te", 0.0787, 0.4701, 0.136], ["Mo", 0.4111, 0.3043, 0.0677], ["Te", 0.078, 0.969, 0.9973], ["Te", 0.0783, 0.971, 0.1366], ["Mo", 0.5773, 0.6409, 0.0681], ["Te", 0.2463, 0.3026, 0.9953], ["Te", 0.2446, 0.3037, 0.1367], ["Mo", 0.7469, 0.9719, 0.0674], ["Te", 0.4112, 0.6385, 0.9963], ["Te", 0.4036, 0.6334, 0.1358], ["Mo", 0.5801, 0.1389, 0.0685], ["Te", 0.2455, 0.8047, 0.9959], ["Te", 0.2436, 0.8036, 0.1375], ["Mo", 0.7473, 0.471, 0.0686], ["Te", 0.4142, 0.1384, 0.9984], ["Te", 0.411, 0.1371, 0.1379], ["Mo", 0.912, 0.8022, 0.0667], ["Te", 0.5804, 0.4743, 0.9998], ["Te", 0.5785, 0.4735, 0.1381], ["Mo", 0.9098, 0.3031, 0.0673], ["Te", 0.5791, 0.9718, 0.9978], ["Te", 0.5784, 0.9694, 0.1376], ["O", 0.3164, 0.5885, 0.3524], ["Al", 0.5597, 0.1524, 0.7834], ["O", 0.9441, 0.0131, 0.3494], ["O", 0.6137, 0.8391, 0.7196], ["Er", 0.5775, 0.4235, 0.6497], ["Er", 0.2637, 0.9376, 0.2975], ["O", 0.8988, 0.5014, 0.794], ["Er", 0.3261, 0.025, 0.5053], ["O", 0.0896, 0.3944, 0.3516], ["O", 0.8893, 0.4331, 0.3197], ["O", 0.0729, 0.6734, 0.7189], ["Al", 0.3205, 0.7838, 0.8117], ["O", 0.2875, 0.4194, 0.4746], ["O", 0.6795, 0.4668, 0.4297], ["O", 0.1802, 0.797, 0.361], ["Al", 0.4728, 0.6627, 0.3771], ["O", 0.9878, 0.0196, 0.8702], ["O", 0.5833, 0.0077, 0.6371], ["O", 0.1963, 0.1028, 0.6537], ["O", 0.8935, 0.9806, 0.7768], ["O", 0.8449, 0.1629, 0.3063], ["O", 0.0205, 0.3248, 0.6447], ["Er", 0.5173, 0.6246, 0.5799], ["Er", 0.1295, 0.5931, 0.3759], ["O", 0.1932, 0.5663, 0.2727], ["Al", 0.8485, 0.5716, 0.4244], ["O", 0.9975, 0.7557, 0.8207], ["O", 0.342, 0.7731, 0.7428], ["O", 0.4038, 0.3245, 0.7108], ["Al", 0.7429, 0.4518, 0.7731], ["Al", 0.6273, 0.1572, 0.6638], ["Er", 0.6615, 0.6654, 0.7385], ["O", 0.4774, 0.6933, 0.4448], ["O", 0.561, 0.5813, 0.3748], ["O", 0.2464, 0.9254, 0.6832], ["O", 0.2863, 0.0392, 0.4192], ["Al", 0.2241, 0.4522, 0.3072], ["Er", 0.1226, 0.1206, 0.3077], ["O", 0.8979, 0.2643, 0.4067], ["Er", 0.6759, 0.6657, 0.4651], ["Er", 0.0077, 0.4816, 0.4985], ["O", 0.637, 0.4431, 0.3154], ["Al", 0.3188, 0.1753, 0.383], ["O", 0.4895, 0.9776, 0.5206], ["Al", 0.8852, 0.335, 0.7927], ["O", 0.0035, 0.8952, 0.5282], ["O", 0.3864, 0.3973, 0.6036], ["Al", 0.1573, 0.8824, 0.4116], ["O", 0.5419, 0.7899, 0.3347], ["O", 0.0056, 0.3996, 0.7385], ["Al", 0.5754, 0.446, 0.3747], ["Er", 0.3365, 0.1173, 0.7154], ["Er", 0.7004, 0.9648, 0.7845], ["O", 0.6821, 0.7838, 0.5341], ["Al", 0.7507, 0.1587, 0.4305], ["O", 0.8558, 0.6259, 0.3621], ["O", 0.4168, 0.1656, 0.797], ["O", 0.1685, 0.0424, 0.7679], ["O", 0.159, 0.8321, 0.475], ["O", 0.2885, 0.9049, 0.8168], ["O", 0.0186, 0.3108, 0.505], ["O", 0.7917, 0.2251, 0.6804], ["O", 0.9209, 0.4767, 0.6264], ["Al", 0.9144, 0.3067, 0.3387], ["O", 0.7642, 0.0955, 0.4923], ["O", 0.093, 0.9377, 0.2781], ["Er", 0.7469, 0.9698, 0.3345], ["O", 0.5159, 0.7769, 0.625], ["Al", 0.6459, 0.9087, 0.6559], ["Er", 0.4039, 0.7257, 0.2735], ["O", 0.7764, 0.6516, 0.8868], ["O", 0.7693, 0.5829, 0.6069], ["O", 0.6735, 0.7756, 0.8162], ["O", 0.5598, 0.7212, 0.2304], ["O", 0.8024, 0.9432, 0.6482], ["Al", 0.8762, 0.3141, 0.6259], ["O", 0.4183, 0.7375, 0.8412], ["Al", 0.3301, 0.5819, 0.4797], ["Er", 0.9255, 0.8036, 0.3168], ["O", 0.0176, 0.091, 0.455], ["O", 0.2606, 0.7079, 0.648], ["Er", 0.4175, 0.3725, 0.7997], ["O", 0.4674, 0.2992, 0.404], ["Er", 0.3955, 0.8382, 0.5853], ["O", 0.5506, 0.3605, 0.8722], ["O", 0.2276, 0.1357, 0.5211], ["O", 0.4902, 0.2397, 0.5082], ["Er", 0.648, 0.1912, 0.539], ["O", 0.6185, 0.2618, 0.6176], ["O", 0.0091, 0.3399, 0.8337], ["Al", 0.8056, 0.5139, 0.3092], ["Er", 0.238, 0.3098, 0.6691], ["O", 0.372, 0.6599, 0.5414], ["Al", 0.0114, 0.7632, 0.5064], ["O", 0.5814, 0.0324, 0.8042], ["O", 0.1663, 0.6397, 0.814], ["O", 0.7275, 0.4997, 0.7091], ["Er", 0.8551, 0.8742, 0.5836], ["Al", 0.0652, 0.0575, 0.5148], ["O", 0.0525, 0.1869, 0.7168], ["O", 0.71, 0.2966, 0.788], ["Al", 0.6281, 0.5265, 0.8679], ["Al", 0.5084, 0.6699, 0.83], ["Er", 0.623, 0.9004, 0.4714], ["O", 0.2291, 0.3275, 0.8053], ["O", 0.23, 0.0811, 0.8781], ["Er", 0.9998, 0.9821, 0.7097], ["O", 0.6573, 0.222, 0.4489], ["Al", 0.9013, 0.1708, 0.5328], ["O", 0.4594, 0.5831, 0.7688], ["O", 0.1484, 0.3, 0.27], ["Al", 0.2361, 0.7866, 0.7017], ["O", 0.9564, 0.0717, 0.5565], ["O", 0.7698, 0.8638, 0.4297], ["O", 0.0153, 0.8779, 0.3999], ["Er", 0.1053, 0.2975, 0.4294], ["Al", 0.1744, 0.954, 0.628], ["Er", 0.0296, 0.1692, 0.8099], ["O", 0.5289, 0.146, 0.7146], ["O", 0.8614, 0.678, 0.4734], ["Er", 0.6366, 0.6252, 0.2812], ["O", 0.8024, 0.4026, 0.5268], ["Al", 0.8513, 0.5222, 0.5729], ["O", 0.8183, 0.6315, 0.2649], ["O", 0.762, 0.8109, 0.2997], ["O", 0.5673, 0.5982, 0.6635], ["O", 0.369, 0.8695, 0.2617], ["O", 0.5416, 0.5237, 0.515], ["O", 0.3818, 0.494, 0.2793], ["Al", 0.5804, 0.3058, 0.4516], ["Al", 0.0371, 0.6533, 0.7932], ["O", 0.0053, 0.8581, 0.6377], ["O", 0.8549, 0.174, 0.7708], ["O", 0.6624, 0.011, 0.4016], ["Er", 0.3748, 0.3383, 0.5234], ["O", 0.2472, 0.4859, 0.7015], ["Al", 0.2627, 0.0294, 0.8197], ["Er", 0.4191, 0.6738, 0.6996], ["O", 0.6496, 0.5136, 0.7987], ["O", 0.9683, 0.5377, 0.4278], ["Al", 0.9338, 0.9591, 0.4142], ["O", 0.1887, 0.5653, 0.4525], ["O", 0.8162, 0.2096, 0.5763], ["O", 0.2076, 0.2268, 0.3798], ["O", 0.9987, 0.6383, 0.5454], ["O", 0.2652, 0.934, 0.5797], ["O", 0.4973, 0.5452, 0.8672], ["Er", 0.8848, 0.8351, 0.8293], ["O", 0.3065, 0.1259, 0.3186], ["Er", 0.1769, 0.4706, 0.793], ["Er", 0.1008, 0.5201, 0.6711], ["O", 0.863, 0.77, 0.7294], ["Er", 0.9038, 0.6637, 0.6757], ["Al", 0.9409, 0.2408, 0.7091], ["H", 0.635, 0.802, 0.226], ["H", 0.367, 0.4426, 0.2486], ["H", 0.0633, 0.2778, 0.2602], ["H", 0.1344, 0.5435, 0.2443], ["H", 0.2752, 0.079, 0.9083], ["H", 0.847, 0.6369, 0.8845], ["H", 0.5128, 0.3102, 0.9027], ["H", 0.0681, 0.038, 0.8859]]}, "definitions": "The barrier for holes is the channel's valence edge less the insulator's, and that for electrons is the insulator's conduction edge less the channel's. By our own rule, the glass's valence edge passes over one filled level for every 20 anions, which in oxides usually puts it 0.2 to 0.7 eV under the highest, and with nitrogen can put it further. Its conduction edge passes over up to as many empty levels that are spread over fewer than ten atoms.", "run_times": ["r²SCAN and HSE06 on the channel in our DFT code, 2 runs (3 to 12 atoms): 17 to 235 s each on 16 vCPUs (AMD EPYC, Intel Xeon).", "melt, quench and vibrations of the glass with PET-MAD, 6 runs (110 atoms): 2,322 to 3,211 s each on 4 vCPUs (AMD EPYC).", "r²SCAN relaxation of the glass in our DFT code, 6 runs (110 atoms): 105 to 1,560 s each on 16 vCPUs (AMD EPYC, Intel Xeon).", "levels of the glass in our DFT code, once with HSE06 and twice with dielectric-dependent PBE0, 6 runs (110 atoms): 203 to 401 s each on 16 vCPUs (AMD EPYC, Intel Xeon).", "melt and quench of the film with PET-MAD, 16 runs (162 atoms): 2,057 to 3,717 s each on 4 vCPUs (AMD EPYC).", "relaxation of the sheet on the film with PET-MAD and D3, 16 runs (198 atoms): 492 to 860 s each on 4 vCPUs (AMD EPYC, Intel Xeon).", "r²SCAN+rVV10 relaxation of the stack in our DFT code, 15 runs (198 atoms): 114 to 372 s each on 16 vCPUs (AMD EPYC, Intel Xeon).", "r²SCAN+rVV10 relaxation of the stack in our DFT code, with no result as it stopped with an error, 2 runs: 229 to 234 s each on 16 vCPUs (AMD EPYC)."]}